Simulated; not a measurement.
{"formula": "BaTeF6", "space_group": "Fdd2", "property": "electric field gradients and quadrupole couplings", "method": {"name": "r²SCAN", "program": "dft", "known_error": "In our tests on 74 crystals, 83 quadrupole couplings of various elements lay typically 10% from the measured ones, and within 25% four times in five, though small ones can be far off."}, "notes": ["The gradients are for atoms at rest. Vzz is the tensor's principal value of largest size. A coupling is the size of eQVzz/h, for the isotope's tabulated quadrupole moment Q (Stone, IAEA, INDC(NDS)-0833, 2021). A site's number counts its element's sites in the structure's order.", "Spin–orbit coupling is left out, which can move the gradients at and beside Te. In our tests it moved some heavy elements' by next to nothing, and Bi's in Bi₂Se₃ by over half.", "The remaining notes are on the crystal's structure and ground state.", "The gap of a halide in r²SCAN is typically 25 to 35% too narrow, by our tests.", "With spin–orbit coupling a gap in r²SCAN is usually too narrow, so it needn't be nearer the real one than the gap without."], "caution": "The crystal's structure or ground state is in some doubt; see the notes after the results.", "values": {"sites": {"Ba": {"Vzz_1e21_V_per_m2": -11.5, "asymmetry": 0.44, "Vzz_axis": "at 47° to its shortest bond (to F)", "isotope": "137Ba", "quadrupole_coupling_size_MHz": 65.5, "highest_NQR_line_MHz": 33.8}, "Te": {"Vzz_1e21_V_per_m2": -39.1, "asymmetry": 0.06}, "F1": {"Vzz_1e21_V_per_m2": 11.9, "asymmetry": 0.08}, "F2": {"Vzz_1e21_V_per_m2": 13.0, "asymmetry": 0.13}, "F3": {"Vzz_1e21_V_per_m2": 12.4, "asymmetry": 0.28}, "F4": {"Vzz_1e21_V_per_m2": -1.05, "asymmetry": 0.46}, "F5": {"Vzz_1e21_V_per_m2": 17.6, "asymmetry": 0.06}, "F6": {"Vzz_1e21_V_per_m2": 12.6, "asymmetry": 0.14}}}, "structure": {"cell": {"a": 15.105, "b": 15.254, "c": 8.956}, "sites": [["Ba", "16b", 0.0766, 0.116, 0], ["Te", "16b", 0.1061, 0.1433, 0.5613], ["F", "16b", 0.0053, 0.1584, 0.7067], ["F", "16b", 0.0186, 0.3932, 0.7512], ["F", "16b", 0.0848, 0.2657, 0.4949], ["F", "16b", 0.0831, 0.4482, 0.4594], ["F", "16b", 0.0901, 0.4572, 0.9697], ["F", "16b", 0.1096, 0.2992, 0.9553]], "relaxed_in": "r²SCAN", "starting_structure": "a measured one from the Crystallography Open Database"}, "ground_state": {"method": "r²SCAN", "program": "dft", "energy_above_hull_meV_per_atom": 0, "magnetic_order": "none"}, "notes_on_the_results": {"notes": ["The remaining notes are on the crystal's structure and ground state.", "The ground state's band edges weren't searched for again with spin–orbit coupling, so its gap with that may be too wide."]}, "run_times": {"this_property": ["r²SCAN single point with electric field gradients (32 atoms, 105 k-points): 28 s on 16 vCPUs (AMD EPYC)."]}}